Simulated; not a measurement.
{"formula": "FePO4", "space_group": "Pnma", "property": "surface energy and band edges", "of": {"face": "(1 0 1)", "termination": "2 O, with O at 0.34 Å beneath it as cut"}, "method": {"name": "r²SCAN+U (U = 2.5 eV on Fe) on a slab, with HSE06 for the band edges that are marked so", "program": "dft", "known_error": "Magnets with a gap are untested, and on ten faces of other crystals ionisation energies were on average 0.8 eV too low in r²SCAN and 0.4 eV off in HSE06, and up to 1.7 and 1.1 too low. No slab in those tests had a U."}, "notes": ["The slab was started in the crystal's magnetic order, and no other was tried at the face.", "The band edges are the crystal's own, and leave out the face's states in the gap.", "The moments are sizes, for each element's outermost atoms, however deep those lie. Each is within a sphere whose radius is about 0.4 of its atom's shortest bond, so a change in that bond at the face changes the value by that alone.", "The cut breaks 9.4 Fe–O (1.92 to 2.14 Å) bonds per nm², for the two new faces together.", "With a U, the d or f electrons at a face may have several states, and no other was sought.", "The slab is bare and stoichiometric. A learned potential (PET-OMat) chose its cut and starting positions, from which r²SCAN+U relaxed it, with its middle held. A reconstruction may have been missed.", "The remaining notes are on the crystal's structure and ground state.", "In our tests on oxides, the gap in r²SCAN with a U missed measured ones by 0.5 eV on average, and was about as often too wide as too narrow.", "r²SCAN+U can choose the wrong magnetic order, or give one to a crystal that really has none."], "caution": "Some of these results are doubtful; see the notes after them.", "structure": {"cell": {"a": 9.852, "b": 5.815, "c": 4.807}, "sites": [["Fe", "4c", 0.2258, 0.25, 0.0437], ["P", "4c", 0.4055, 0.25, 0.5964], ["O", "4c", 0.0561, 0.25, 0.8407], ["O", "4c", 0.3811, 0.25, 0.2858], ["O", "8d", 0.1692, 0.5452, 0.2435]], "relaxed_in": "r²SCAN+U (U = 2.5 eV on Fe)", "starting_structure": "a measured one from the Crystallography Open Database", "slab": {"atoms": 120, "thickness_A": 21.6, "surface_cell": {"a": 5.82, "b": 10.96, "gamma": 90.0}}}, "values": {"surface_energy_J_per_m2": 0.69, "ionisation_energy_eV": 8.41, "electron_affinity_eV": 5.66, "ionisation_energy_hse06_eV": 9.23, "electron_affinity_hse06_eV": 5.38, "gap_at_face_eV": 1.47, "filled_surface_states_above_valence_top_eV": 0.47, "empty_surface_states_below_conduction_bottom_eV": 0.81, "tensile_surface_stress_averaged_over_directions_N_per_m": 0.3, "outer_atoms_move_out_from_slab_middle_A": {"O": -0.07}, "moment_within_spheres_of_topmost_atoms_μB": {"Fe": 3.87}, "their_moment_within_spheres_in_the_crystal_μB": {"Fe": 3.97}}, "ground_state": {"method": "r²SCAN+U", "program": "dft", "energy_above_hull_meV_per_atom": 0, "magnetic_order": "antiferromagnetic"}, "notes_on_the_results": {"notes": ["The surface stress isn't converged with thickness: a thinner slab gives 0.6 N/m."]}, "run_times": {"this_property": ["The learned potential PET-OMat, first guess at the structure, which DFT may not use (24 atoms): 14 s on 4 vCPUs (AMD EPYC).", "The learned potential PET-OMat, screening and relaxations of candidate slabs, 4 runs: from 3.0 min (at most 96 atoms, 1 face) to 17 min (at most 96 atoms, 12 faces) on 16 vCPUs (AMD EPYC), summing to 30 min.", "r²SCAN+U relaxation in a fixed cell, 8 runs (spin-polarised, cell with vacuum): from 49 s (48 atoms, 8 k-points, 5 steps) to 6.5 min (96 atoms, 10 k-points, 9 steps) on 16 vCPUs (Intel Xeon), summing to 23 min.", "r²SCAN+U single point, 14 runs (spin-polarised): from 16 s (24 atoms, 75 k-points) to 4.1 min (120 atoms, 8 k-points, cell with vacuum) on 16 vCPUs (Intel Xeon), summing to 25 min.", "r²SCAN+U single point, 2 runs (24 atoms, spin-polarised): 57 s (50 k-points) and 65 s (48 k-points) on 4 vCPUs (Intel Xeon).", "r²SCAN+U single point with band energies, 4 runs (spin-polarised, cell with vacuum): from 3.1 min (72 atoms, 15 k-points, bands at 18 k-points) to 5.9 min (96 atoms, 18 k-points, bands at 22 k-points) on 16 vCPUs (Intel Xeon), summing to 20 min.", "r²SCAN+U single point with band energies (24 atoms, 32 k-points, bands at 1 k-point, spin-polarised): 29 s on 4 vCPUs (Intel Xeon).", "HSE06 single point (24 atoms, 32 k-points, spin-polarised): 50 s on 16 vCPUs (AMD EPYC).", "HSE06 single point, 4 runs (spin-polarised, cell with vacuum): from 3.6 min (48 atoms, 6 k-points) to 16 min (72 atoms, 8 k-points) on 16 vCPUs (Intel Xeon), summing to 35 min.", "Together these used 36 vCPU-hours.", "These runs were for 4 cuts of its faces together."]}}